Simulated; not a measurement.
{"formula": "Mn2Rh6B", "space_group": "Fm-3m", "property": "optical response and colour of a metal", "method": {"name": "r²SCAN", "program": "dft", "known_error": "In our tests on 21 metals, its reflectance near 633 nm missed the measured one by 4 percentage points in the median, but by 19 to 28 in copper, TiN and AuAl₂, and in an earlier test by 38 in VN."}, "notes": ["The spectrum is that of independent particles, without local fields or spin–orbit coupling. The free electrons' damping isn't calculated, but taken as 0.1 eV. The transitions between bands are smeared by 0.1 eV, and their lifetimes, which would smooth peaks and dips, are left out.", "A reflectance is a flat surface's at normal incidence, and the colour is that of its mirror reflection in daylight. They and ε are means over polarisations. The film is free-standing and has that mean ε, and the sunlight is AM1.5G. The sphere is far smaller than the wavelength, and a value for a range is a mean over photon energy. The dip is the lowest clear local minimum from 390 to 750 nm, and its place is only rough.", "These are the figures of the magnetic order that is given, and can change much with that order. The plasma energy and colour can be far off if the moments are false. Its magnetic order, with its orbitals, has less symmetry than the structure, and so adds to any difference between polarisations. Domains, or warmth, would average that part out.", "The lowest plasmon is taken as the first energy at which ε₁ rises through zero with an ε₂ under 2, or under 5 if that zero is sharp.", "The remaining notes are on the crystal's structure and ground state.", "r²SCAN can give a metal moments that are too large, or that the real one lacks, and can choose the wrong order."], "caution": "The crystal's structure or ground state is in some doubt; see the notes after the results.", "structure": {"cell": {"a": 7.839}, "sites": [["Mn", "8c", 0.25, 0.25, 0.25], ["Rh", "24e", 0.2594, 0, 0], ["B", "4a", 0, 0, 0]], "relaxed_in": "r²SCAN", "starting_structure": "a calculated one from the Open Quantum Materials Database"}, "values": {"unscreened_plasma_energy_of_free_electrons_eV": 4.06, "polarisation_of_plasmon_and_onset": "in the direction in which the crystal conducts best", "lowest_plasmon_eV": null, "interband_onset_eV": null, "reflectance_percent": {"450 nm": 58, "550 nm": 61, "633 nm": 66, "650 nm": 68}, "permittivity_at_633_nm": {"ε1": -11, "ε2": 19}, "dip_in_reflectance": {"wavelength_nm": 440, "reflectance_percent": 58}, "interband_ε2": {"0.5 eV": 166, "0.75 eV": 92, "1 eV": 64, "1.25 eV": 39, "1.5 eV": 28, "2 eV": 18, "3 eV": 17, "5 eV": 5.4}, "plasmonic_quality_−ε1/ε2_at_633_nm": 0.56, "colour_CIELAB": {"L*": 82, "a*": 2, "b*": 3, "C*": 3}, "sunlight_absorbed_by_an_opaque_piece_percent": 29, "daylight_through_a_10_nm_film_percent": 22, "width_of_hyperbolic_range_eV": null, "absorption_of_a_small_sphere_in_water_um2_per_um3": {"400 to 700 nm": 14, "700 to 1350 nm": 3.0}, "mean_interband_ε2_from_800_to_2500_nm": 69}, "ground_state": {"method": "r²SCAN", "program": "dft", "energy_above_hull_meV_per_atom": 13, "magnetic_order": "antiferromagnetic"}, "notes_on_the_results": {"notes": ["The free electrons' plasma energy is 4.06 eV (4.3 along a, 4.3 along b and 3.6 along c). The plasmon is given for light polarised in the direction in which the crystal conducts best. That polarisation's ε₁ first rises through zero at 9.64 eV, but with an ε₂ of 2.3 that is too damped to count as a plasmon. With such a loss a zero counts only if its width is under a fifth of its energy, and this one's width is 4.62 eV. That polarisation has no plasmon up to 24 eV.", "For light polarised in the direction in which the crystal conducts best, the ε₂ of the transitions between bands is already over 1 at 0.3 eV, the lowest energy that is looked at, so no onset is given.", "The absorption of a small sphere of it in water has no strong, clear peak between 0.5 and 5 eV, but rises to 98 μm² per μm³ by 5 eV. The sphere's plasmon needs ε₁ near −3.5 and a small ε₂.", "The order of its spins splits polarisations that the structure makes alike, so its contrast between polarisations and any hyperbolic range may owe something to that order, and aren't given as values.", "The remaining notes are on the crystal's structure and ground state.", "In its magnetic order, a distortion strains the crystal by up to 0.5%, which is averaged out in the structure that is given."]}, "run_times": {"this_property": ["r²SCAN single point with independent-particle optics (18 atoms, 512 k-points, 294 bands, k·p interpolation between the k-points, spin-polarised): 4.1 min on 16 vCPUs (AMD EPYC)."]}}